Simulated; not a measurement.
{"formula": "Ti3W(PO4)6", "space_group": "R3", "property": "point defect", "of": {"defect": "interstitial O"}, "method": {"name": "r²SCAN supercell at one k-point, searched from several starting structures in PBEsol, corrected for its size, and set against HSE06's band edges", "program": "VASP 6.6.1, with our DFT code for the band edges and the permittivity, and pydefect 0.10.1 for the correction"}, "notes": ["Charges from +2 to −2 were calculated, in a supercell of 102 atoms whose images lie 8.8 Å apart. There, at one mean-value k-point, away from Γ, VASP relaxed 18 defect structures with PBEsol, and then, with r²SCAN, the best at each charge that the defect held. A relaxation stops, often at its first step in the second functional, once it is predicted to gain under 4 meV more in the first or 8 meV in the second, and that gain is counted. One that runs out of steps may have up to 50 meV left. The size correction (after Kumagai and Oba) uses a static permittivity of 12.8 to 13.5 by axis.", "The band edges are HSE06's, by our DFT code, 3.9 eV apart. Aligned by the mean electrostatic potential, HSE06's valence-band top lies 0.79 eV below r²SCAN's, and its conduction-band bottom 0.35 eV above r²SCAN's, whose gap is 2.79 eV with the supercell's settings. These values leave out spin–orbit coupling, which narrows the ground state's gap by 0.09 eV. Unless it is said below, a deep level stays put while those edges move, so its depth changes by that edge's shift.", "Each charge's spin was chosen at a k-point that splits degenerate levels, and in PBEsol unless another came close there, so a higher one may be the true one. Only its likeliest places were calculated, so a lower one may have been missed. Only the nearest neighbours are listed, so longer bonds may be left out.", "The remaining notes are on the crystal's structure and ground state.", "The gap in r²SCAN is typically 20 to 30% too narrow, by our tests."], "caution": "Some of these results are doubtful; see the notes after them.", "values": {"stable_charges": null, "transition_levels": null, "formation_energy_with_fermi_level_at_valence_band_top_eV": null, "formation_energy_with_fermi_level_in_mid_gap_eV": null}, "structure": {"cell": {"a": 8.517, "c": 21.923}, "sites": [["Ti", "3a", 0, 0, 0], ["Ti", "3a", 0, 0, 0.2187], ["Ti", "3a", 0, 0, 0.5019], ["W", "3a", 0, 0, 0.7184], ["P", "9b", 0.0005, 0.7229, 0.1106], ["P", "9b", 0.0009, 0.2849, 0.6078], ["O", "9b", 0.0159, 0.8235, 0.0522], ["O", "9b", 0.0147, 0.8263, 0.7671], ["O", "9b", 0.0477, 0.2029, 0.5546], ["O", "9b", 0.0569, 0.2095, 0.267], ["O", "9b", 0.1528, 0.4776, 0.6178], ["O", "9b", 0.1607, 0.478, 0.3336], ["O", "9b", 0.1711, 0.7119, 0.1207], ["O", "9b", 0.1809, 0.7215, 0.8319]], "relaxed_in": "r²SCAN", "starting_structure": "a calculated one from the Materials Project"}, "ground_state": {"method": "r²SCAN", "program": "our DFT code", "energy_above_hull_meV_per_atom": 2, "magnetic_order": "none"}, "notes_on_the_results": {"notes": ["The defect's levels aren't settled, since at a charge of +1 and −2 a run didn't finish or didn't settle.", "The study goes on without counting those runs of the defect, so none of the numbers below is settled. As the Fermi level rises through the gap, the defect's charge goes from +2 to +1, then 0, then −1, then −2. (+2/+1) lies 0.46 eV above the valence-band top and 3.47 eV below the conduction-band bottom. (+1/0) lies 1.51 eV above the valence-band top and 2.42 eV below the conduction-band bottom. (0/−1) lies 1.95 eV above the valence-band top and 1.98 eV below the conduction-band bottom. (−1/−2) lies 2.13 eV above the valence-band top and 1.80 eV below the conduction-band bottom.", "At a charge of −2, it has 2 P at 1.53 to 1.84 Å, and one P atom has moved 1.1 Å towards it. At a charge of −1, with one unpaired electron and 61% of the atoms' spin on one O, it has 1 P at 1.56 Å, and one P atom has moved 0.9 Å towards it. At a charge of 0, it has 1 O at 1.48 Å, and one O atom has moved 0.7 Å away from it. At a charge of +1, with one unpaired electron and 91% of the atoms' spin on two O, it has 1 O at 1.34 Å. At a charge of +2, it has 2 O at 1.51 Å.", "Formation energy, not settled: 3.28 eV with the Fermi level in mid-gap (1.32 eV at the valence-band top and −0.49 eV at the conduction-band bottom), under the conditions of growth that favour the defect most, with a chemical potential, counted from the element at 0 K, of −1.10 eV for O, in equilibrium with O₂ gas at 1000 K and 1 bar. Under the conditions that favour it least, it costs 0.88 eV more. Where the energy is below zero, the defect would form until it had moved the Fermi level. These energies put the crystal 2 meV per atom above its competing phases of other formulas, which is within the functional's error, so it is taken as level with them, which narrows the chemical potentials' range or fixes them.", "At a charge of 0 the defect can capture an electron from the conduction-band bottom, which frees 1.98 eV. Its luminescence isn't settled, since the run at a charge of −1 with the atoms held didn't finish.", "At a charge of +1 and −2 at least one starting structure didn't settle, or rearranged the whole cell, and is left out."], "on_the_method": {"known_error": "This sort of defect wasn't checked systematically, but donors' levels deeper than 0.1 eV were 0.4 eV from measured ones on average, and anion vacancies' 0.6 eV; formation energies were 0.5 eV off for Schottky and Frenkel pairs, nearly all in halides, and a like calculation of neutral oxygen vacancies was 0.8 eV off."}}, "run_times": {"this_property": ["Our DFT code, r²SCAN single point (34 atoms, 3×3×3 k-mesh): 19 s on 4 vCPUs (AMD EPYC).", "Our DFT code, HSE06 single point with band energies (34 atoms, 3×3×3 k-mesh, bands at 3 k-points): 3.2 min on 16 vCPUs (AMD EPYC).", "Our DFT code, r²SCAN single point with band energies (34 atoms, 50 k-points, bands at 4 k-points): 11 s on 16 vCPUs (AMD EPYC).", "Our DFT code, r²SCAN DFPT Γ-point phonons, permittivity and Born charges with their ground state (34 atoms, 50 k-points, further k-points of its own for the field's response): 2.6 min on 16 vCPUs (AMD EPYC).", "pydefect, finite-size charge corrections, 13 runs: 2 to 3 s each on 4 vCPUs, summing to 32 s.", "Its runs, timed or not, include those on the perfect crystal, and any on an element, but not those behind its hull of competing phases."]}}